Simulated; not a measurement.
{"formula": "Ba3Fe2TiO9", "space_group": "P-3m1", "property": "magnetic ordering temperature, exchange couplings and magnons", "method": {"name": "r²SCAN linear response, with a classical Monte Carlo", "program": "The DFT code and UppASD 6.0.2"}, "notes": ["The spins are turned slightly, with all the electrons free to relax, and the energy is mapped on E = −Σ J e·e over pairs of unit vectors, so a positive J favours parallel spins.", "The response leaves out the U with which the crystal was relaxed.", "The Curie–Weiss temperature is much rougher than an ordering temperature, and can have the wrong sign where couplings compete.", "A coupling's neighbours are the number of such pairs that an atom of its first site has, on average.", "An element's sites are numbered as they come in the structure.", "The remaining notes are on the crystal's structure and ground state.", "r²SCAN+U can choose the wrong magnetic order, or give one to a crystal that really has none."], "caution": "Some of these results are doubtful; see the notes after them.", "values": {"curie_temperature_K": 321, "mean_field_temperature_K": 626, "curie_weiss_temperature_K": 626, "model_keeps_the_order": true, "magnon_bandwidth_meV": 175, "spin_wave_stiffness_meV_Å2": 164, "exchange_stiffness_pJ_per_m": 2.8, "mean_spins_with_what_they_induce_μB": {"Fe": 4.0}, "chief_couplings": [{"pair": "Fe–Fe", "distance_Å": 3.99, "neighbours": 3, "J_meV": 56.3}, {"pair": "Fe–Fe", "distance_Å": 5.6, "neighbours": 3, "J_meV": -3.0}, {"pair": "Fe–Fe", "distance_Å": 5.62, "neighbours": 6, "J_meV": -2.5}, {"pair": "Fe–Fe", "distance_Å": 7.94, "neighbours": 3, "J_meV": 6.2}]}, "structure": {"cell": {"a": 5.623, "c": 6.883}, "sites": [["Ba", "1a", 0, 0, 0], ["Ba", "2d", "1/3", "2/3", 0.3316], ["Fe", "2d", "1/3", "2/3", 0.8318], ["Ti", "1b", 0, 0, 0.5], ["O", "3e", 0.5, 0, 0], ["O", "6i", 0.1666, 0.8334, 0.6666]], "relaxed_in": "r²SCAN+U (U = 2.5 eV on Fe and 1.4 eV on Ti)", "starting_structure": "a calculated one from the Alexandria database"}, "ground_state": {"method": "r²SCAN+U", "program": "dft", "energy_above_hull_meV_per_atom": 51, "magnetic_order": "ferromagnetic"}, "notes_on_the_results": {"notes": ["An oxide or a halide without a gap is often a false metal, whose couplings can be far from the real crystal's.", "In this calculation it is a metal. The moment on O2 (0.11 μB) counts as induced, and not as a spin. Induced moments are by Hirshfeld's partitioning.", "All of one atom's couplings add up to: Fe +162 meV. The model fades them out between 12 and 24 Å, and each sum is of the faded ones, though the chief couplings are given whole.", "In the model this order is stable against every small turn, so no spiral, canting or other order lies lower.", "The magnons are from linear spin-wave theory without anisotropy. Their stiffness is the geometric mean of three principal values that run from 90 to 220 meV Å². The higher magnons would be broadened by the electrons' spin flips.", "The response is on a k-mesh of 525 points, with a smearing of 0.1 eV.", "A metal's distant couplings converge slowly. In our test on 142 metals of up to 16 atoms, by the force theorem, a k-mesh 1.5 times as fine, with the couplings faded out by 36 Å, changed the mean-field temperature by a median 1%. It changed those stiffnesses and magnon speeds that we would give as values by a median 3%, and one in ten by over 14%, and it reversed the order's stability against small turns in 9 of the metals.", "The remaining notes are on the crystal's structure and ground state.", "Another structure of this formula, one from the Materials Project in space group P6_3mc, lies 41 meV per atom below the crystal.", "The crystal comes out as a metal with its U, which suits insulators: a U favours moments, and an order of charges or orbitals that would open a gap can be missed."]}, "run_times": {"this_property": ["r²SCAN single point (15 atoms, 100 k-points, spin-polarised, light settings): 17 s on 4 vCPUs (Intel Xeon).", "r²SCAN single point with exchange couplings (15 atoms, 525 k-points, spin-polarised): 12 min on 4 vCPUs (Intel Xeon).", "UppASD, classical Heisenberg Monte Carlo temperature scan with the model's ground state and spin waves (2 spins and 615 couplings per cell, supercells of some thousands of spins): 3.8 min on 2 vCPUs (AMD EPYC).", "Together these used 57 vCPU-minutes."]}}